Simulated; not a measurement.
{"formula": "Co2Ni7", "space_group": "P-31m", "property": "orbital make-up of the electronic states", "method": {"name": "r²SCAN, with Löwdin's projections of the states", "program": "our DFT code", "known_error": "In our tests on 61 crystals, our DFT code and VASP agreed within 0.05 eV on a centre and 1 point on a share nine times in ten, but another choice of orbitals often changes a share by 10 to 60% of itself, and typically moves a centre by 0.1 eV, or by 0.3 for an early metal's d and 0.7 for a metal's p."}, "notes": ["Our DFT code projects the states on free atoms' orbitals, made orthogonal by Löwdin's method, and our own script averages over energy, so counts and shares are approximate.", "A shell's centre is the mean energy of the middle 80% of its filled states, over all its element's atoms, and its marks are the means around their 10% and 90% points. Its count includes its share of the bonds, so a formally empty shell has one too.", "Energies are from the Fermi level, and states are counted down to −12 eV. A shell may have gaps between its marks, so its centre is a mean and needn't be a level. Weight in a distant band can pull a mark far out, and the centre too.", "Densities of states are of both spins, and are converged to about 5%, except beside narrow peaks and in dips. Those at the Fermi level are averaged over about 0.1 eV, so beside a steep edge they take in its tail.", "The rest of the states lies in shells that aren't named, such as most elements' outer s, or in no orbital, as between the atoms. Most metals' empty p shells aren't projected on, so their neighbours' counts and shares take in part of that weight.", "The remaining notes are on the crystal's structure and ground state.", "r²SCAN puts the magnetic metals Cr, Fe and Co too low in energy beside many of their compounds, so one that has been made can seem unstable, most of all where that element is among its competing phases.", "r²SCAN can give a metal moments that are too large, or that the real one lacks, and can choose the wrong order."], "values": {"filled_shells": {"Co 3d": {"electrons_per_atom": 7.7, "centre_eV": -2.94, "lower_mark_eV": -5.1, "upper_mark_eV": -0.8}, "Ni 3d": {"electrons_per_atom": 8.8, "centre_eV": -2.42, "lower_mark_eV": -4.4, "upper_mark_eV": -0.9}}, "states_at_the_fermi_level_per_eV_per_atom": 0.97, "mean_states_per_eV_per_atom_in_ranges_from_the_fermi_level": {"−1.5 to 0 eV": 1.58, "−0.3 to 0 eV": 0.92, "0 to 0.3 eV": 1.08, "0 to 1.5 eV": 0.81}, "shares_at_the_fermi_level_percent": {"Ni 3d": 68, "Co 3d": 23, "the rest": 9}, "states_at_the_fermi_level_per_eV_per_atom_of_its_element": {"Co 3d": 0.99, "Ni 3d": 0.85}}, "structure": {"cell": {"a": 4.256, "c": 6.049}, "sites": [["Co", "2c", "1/3", "2/3", 0], ["Ni", "1a", 0, 0, 0], ["Ni", "6k", 0.3355, 0, 0.3322]], "relaxed_in": "r²SCAN", "starting_structure": "a calculated one from the Alexandria database"}, "ground_state": {"method": "r²SCAN", "program": "our DFT code", "energy_above_hull_meV_per_atom": 13, "magnetic_order": "ferromagnetic"}, "notes_on_the_results": {"notes": ["Within 1.5 eV of the Fermi level the density of states, per eV and atom and averaged over about 0.1 eV, is highest (3.10) at −1.25 eV. Within 1.5 eV of the Fermi level it is lowest (0.31) at the upper end of that range."]}, "run_times": {"this_property": ["Our DFT code, r²SCAN single point with density of states (9 atoms, 600 k-points, 3,564-point k-mesh for the density of states, spin-polarised): 30 s on 16 vCPUs (AMD EPYC)."]}}